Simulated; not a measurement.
{"material": "amorphous Hf₄₆Al₄₄La₅Si₅ oxide", "nominal_atomic_percent": {"Al": 15.97, "Hf": 16.7, "La": 1.81, "O": 63.7, "Si": 1.81}, "how_its_cells_were_made": "The learned potential PET-MAD-S 1.6 cooled 6 melts of about 101 atoms (starting temperature 4100 to 4400 K) at 90 to 97 K/ps, with its pressure corrected to DFT's, to 45% of their starting temperature, and then to 300 K in a few ps. VASP, in r²SCAN+rVV10 without spin, then relaxed each glass's atoms and volume at 0 K. Springs kept the hot anions from pairing. So fast a quench leaves more disorder than a real glass has, and the composition may really crystallise or unmix.", "cell": "Number 1 of 6. One cell's values scatter about the glass's.", "atoms_in_the_cell": {"Al": 16, "Hf": 17, "La": 2, "O": 65, "Si": 2}, "structure": {"method": "A learned potential's quench, last relaxed in r²SCAN+rVV10 by our DFT code.", "cubic_cell_side_angstrom": 10.579, "positions_angstrom": {"Al": [[1.99, 1.76, 4.43], [3.82, 6.36, 4.93], [4.08, 1.38, 6.96], [2.25, 5.78, 0.7], [4.4, 3.88, 8.41], [9.41, 1.22, 5.72], [6.0, 9.27, 3.11], [9.92, 6.11, 1.22], [0.26, 3.7, 4.01], [1.44, 2.94, 6.95], [0.71, 9.05, 6.72], [3.04, 9.3, 5.4], [1.44, 8.66, 0.61], [5.07, 4.08, 0.3], [2.82, 0.12, 2.52], [3.82, 7.9, 2.2]], "Hf": [[8.75, 8.78, 1.4], [6.21, 7.8, 6.04], [6.62, 8.97, 9.1], [1.04, 6.79, 3.88], [6.79, 5.89, 2.73], [7.82, 2.22, 3.44], [9.36, 7.83, 8.85], [7.33, 2.24, 8.0], [7.43, 5.02, 9.6], [2.49, 1.51, 10.0], [0.25, 9.93, 3.73], [10.5, 3.99, 9.5], [1.9, 5.93, 7.64], [6.16, 4.41, 5.59], [3.91, 3.7, 2.95], [3.51, 9.12, 8.79], [10.1, 1.65, 1.41]], "La": [[5.94, 1.0, 0.53], [9.11, 5.64, 6.43]], "O": [[6.78, 8.94, 4.63], [9.15, 0.76, 3.99], [9.7, 3.11, 2.88], [8.05, 1.73, 1.53], [2.22, 5.99, 5.61], [3.7, 0.7, 8.51], [10.13, 8.09, 3.23], [10.45, 7.68, 0.28], [3.85, 2.98, 9.88], [5.55, 7.48, 2.53], [8.77, 3.3, 8.88], [5.28, 8.77, 7.62], [10.42, 10.27, 5.76], [1.35, 8.42, 5.05], [0.39, 4.31, 7.42], [5.24, 2.93, 1.73], [7.37, 7.09, 9.69], [6.49, 3.02, 9.8], [0.97, 2.76, 0.26], [9.11, 1.13, 7.5], [7.19, 4.53, 7.36], [7.19, 6.22, 5.07], [5.19, 2.83, 4.66], [9.3, 4.72, 0.39], [5.25, 2.73, 7.29], [10.0, 10.23, 1.76], [3.57, 4.79, 1.26], [3.63, 1.57, 3.44], [3.01, 7.25, 8.46], [2.83, 7.47, 0.72], [1.42, 5.42, 9.76], [1.12, 1.2, 2.81], [2.82, 4.06, 7.65], [7.86, 2.32, 5.72], [2.24, 10.52, 4.4], [2.01, 3.53, 3.76], [4.93, 5.84, 6.3], [0.91, 5.82, 1.94], [10.41, 5.3, 4.5], [9.32, 5.81, 8.77], [6.19, 0.74, 3.44], [5.22, 5.1, 9.33], [7.93, 8.02, 7.35], [1.78, 9.24, 2.23], [4.87, 5.21, 3.88], [10.49, 9.64, 8.28], [2.69, 2.03, 6.08], [0.96, 1.72, 8.27], [4.26, 9.57, 2.74], [0.27, 7.34, 7.31], [2.43, 9.52, 7.03], [7.29, 4.15, 3.75], [4.64, 0.33, 5.63], [4.26, 8.08, 5.21], [5.03, 9.27, 10.2], [9.88, 0.98, 10.08], [6.78, 0.46, 8.81], [1.97, 9.83, 9.99], [8.44, 6.76, 1.96], [7.04, 9.58, 1.73], [6.49, 5.08, 0.97], [2.98, 6.84, 3.33], [0.32, 2.45, 5.4], [8.49, 9.26, 10.04], [3.34, 0.88, 1.0]], "Si": [[10.24, 0.66, 8.58], [4.98, 1.26, 4.34]]}}, "density": {"method": "The volume that VASP's r²SCAN+rVV10 gave after the learned potential's quench.", "known_error": "It was 4% from the measured density (root mean square) in 45 oxide glasses and dense films.", "g_per_cm3": 6.79}, "thermal_conductivity": {"method": "Calculated by the harmonic theory of Allen and Feldman, in r²SCAN+rVV10 without spin, by our plane-wave PAW DFT code. That relaxed the cell's atoms again at its volume, to 0.003 eV/Å, and found its force constants by perturbation theory, at 500 eV and Γ. They were interpolated to 4×4×4 wavevectors, with the long-ranged forces of the Born charges. A mode's diffusivity sums its couplings to the others by the heat flux, and we gave that sum's delta function a Gaussian's standard deviation of 1.3 meV, which is four spacings of the lower half of the modes. The modes have Bose–Einstein statistics, and the structure is frozen at every temperature. Anharmonicity, the long free paths of sound waves, any electrons' heat and a film's interfaces are left out.", "known_error": "It usually reads low, and it failed its check on films. For about 55 bulk oxide glasses at room temperature, it gave a median 0.8 of the measured value, and 0.65 to 1.1 for eight in ten. About a quarter of those were measured as diffusivities, which we multiplied by our own heat capacities. For 19 oxide and nitride films the median was 0.8 too, but that range was 0.5 to 1.6, and it predicted the changes between one laboratory's films no better than assuming none. In–Zn and In–Ga–Zn oxides read 0.45 to 0.75, and no oxide of Hf or Zr could be checked. Other temperatures are nearly unchecked, and the cold values can be much lower still, as Si₃N₄'s was at 100 K.", "at_300_k_w_per_m_k": 0.849, "along_x_y_and_z_at_300_k_w_per_m_k": [0.82, 0.88, 0.846], "by_temperature_w_per_m_k": {"100 K": 0.358, "150 K": 0.531, "200 K": 0.669, "250 K": 0.772, "300 K": 0.849, "400 K": 0.947, "500 K": 1.0, "600 K": 1.04}}, "dielectric_response": {"method": "Perturbation theory in r²SCAN+rVV10 by our DFT code, on a shifted 2×2×2 mesh, with the ions' part from the harmonic modes at Γ. One soft mode can dominate that part in a cell.", "known_error": "These weren't themselves checked against measurements. In 356 oxide cells both constants were a median 2% above those of a method in VASP, whose static constant erred by about 25% against measured oxides. That one was 1.6 to 1.8 times too high for five of nine films with much La or Zr, and only 0.4 to 0.6 of the four highest measured constants, those of Nb₂O₅, SrTa₂O₆, LaLuO₃ and a bismuth borate.", "electronic_dielectric_constant": 3.72, "static_dielectric_constant": 15.1, "mean_born_charges_e": {"Al": 2.98, "Hf": 4.76, "La": 4.16, "O": -2.21, "Si": 3.47}}, "run_times": ["r²SCAN+rVV10 relaxation, perturbation theory with a field and Allen–Feldman sums in our DFT code (102 atoms): 530 s on 16 vCPUs (AMD EPYC)."]}